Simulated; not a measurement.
{"formula": "Cd4Se3S", "space_group": "Pmn2_1", "property": "point defect", "of": {"defect": "S on Cd's site", "site": ["Cd", "2a", 0, 0.83, 0.4846]}, "method": {"name": "HSE06 supercell at one k-point, with the atoms held where r²SCAN+rVV10 left them after a search in PBEsol, and corrected for its size", "program": "VASP 6.6.1, with our DFT code for the band gap and the permittivities, and pydefect 0.10.1 for the correction", "known_error": "This sort of defect wasn't checked systematically, but donors' levels deeper than 0.1 eV were 0.3 eV from measured ones on average, and anion vacancies' 0.5 eV."}, "notes": ["Charges from +4 to −2 were calculated, in a supercell of 48 atoms whose images lie 10.2 Å apart. There, at one mean-value k-point, away from Γ, VASP relaxed 24 defect structures with PBEsol, and then, with r²SCAN+rVV10, the best at each charge that the defect held. A relaxation stops, often at its first step in the second functional, once it is predicted to gain under 4 meV more in the first or 8 meV in the second, and that gain is counted. One that runs out of steps may have up to 50 meV left. The size correction (after Kumagai and Oba) uses a static permittivity of 9.2 to 9.8 by axis. Of three sites it is on the one that is lowest at a charge of +4, by 0.04 and 0.11 eV in PBEsol. Its other charges were started only there, and on another site its levels may differ.", "The remaining notes are on the crystal's structure and ground state.", "The gap in r²SCAN+rVV10 is typically 20 to 30% too narrow, by our tests."], "caution": "Some of these results are doubtful; see the notes after them.", "values": {"host_band_gap_eV": 1.72, "stable_charges": [2, 1, 0, -2], "transition_levels": [{"charges": "+2/+1", "above_valence_band_eV": 0.1, "below_conduction_band_eV": 1.62}, {"charges": "+1/0", "above_valence_band_eV": 0.46, "below_conduction_band_eV": 1.27}, {"charges": "0/-2", "above_valence_band_eV": 1.54, "below_conduction_band_eV": 0.18}]}, "structure": {"cell": {"a": 8.544, "b": 7.399, "c": 6.966}, "sites": [["Cd", "2a", 0, 0.1551, 0], ["Cd", "2a", 0, 0.83, 0.4846], ["Cd", "4b", 0.2437, 0.6707, 0.0009], ["Se", "2a", 0, 0.1633, 0.6203], ["Se", "4b", 0.2491, 0.3324, 0.1211], ["S", "2a", 0, 0.8316, 0.1202]], "relaxed_in": "r²SCAN+rVV10", "starting_structure": "a calculated one from the Alexandria database"}, "ground_state": {"method": "r²SCAN+rVV10", "program": "our DFT code", "energy_above_hull_meV_per_atom": 2, "magnetic_order": "none"}, "notes_on_the_results": {"notes": ["VASP then ran HSE06 on five of the defect's structures and on the perfect cell, with the atoms held. Those are the states that were stable in r²SCAN or might become so, and the hybrid hasn't tested any other charge. The valence-band top is the perfect cell's highest level, moved by r²SCAN's step from its k-point to the true top, and the gap of 1.7 eV is HSE06's by our DFT code.", "As the Fermi level rises through the gap, the defect's charge goes from +2 to +1, then 0, then −2. (+2/+1) lies 0.10 eV above the valence-band top and 1.62 eV below the conduction-band bottom. (+1/0) lies 0.46 eV above the valence-band top and 1.27 eV below the conduction-band bottom. (0/−2) lies 1.54 eV above the valence-band top and 0.18 eV below the conduction-band bottom. It takes more than one electron at once (negative U), and there the charge −1 lies 0.12 eV higher.", "Counting from the valence-band top, the study from r²SCAN+rVV10's energies, in the same gap, has (+2/+1) at 0.11 eV; (+1/0) at 0.49 eV; (0/−2) at 1.42 eV.", "At a charge of +2, it has 1 S at 2.07 Å and 3 Se at 2.43 to 2.72 Å, where Cd had 1 S at 2.54 Å and 3 Se at 2.64 Å. At a charge of +1, with one unpaired electron and 68% of the atoms' spin on one S and one Se, it has 1 S at 2.14 Å and 2 Se at 2.41 to 2.74 Å, where Cd had 1 S at 2.54 Å and 3 Se at 2.64 Å (of which 1 Se is now 3.07 Å away), and lies 0.5 Å off the site. At a charge of 0, it has 3 Se at 2.43 to 2.50 Å, where Cd had 1 S at 2.54 Å and 3 Se at 2.64 Å (of which 1 S is now 3.35 Å away), and lies 0.9 Å off the site. At a charge of −2, it has 1 Se at 2.23 Å and 1 Cd at 2.54 Å, where Cd had 1 S at 2.54 Å and 3 Se at 2.64 Å (of which 2 Se are now 3.37 to 3.88 Å away and 1 S is now 3.33 Å away), and lies 2.0 Å off the site, and one Se atom has moved 1.0 Å away from the defect's site.", "That near the valence-band top, and at so high a charge, (+2/+1) may not lie in the gap at all, given the error of the correction for the cell's size. That near the conduction-band bottom, and at so high a charge, (0/−2) may not lie in the gap at all, given the error of the correction for the cell's size.", "At a charge of −2 it has moved so far that it is really an interstitial beside a vacancy. Places off the site weren't searched at a charge of +4, and so small an ion may lie lower at one. Only the nearest neighbours are listed, so longer bonds may be left out."]}, "run_times": {"this_property": ["Our DFT code, r²SCAN single point, 2 runs (16 atoms): 14 s (24 k-points) and 53 s (96 k-points) on 4 vCPUs (AMD EPYC).", "Our DFT code, r²SCAN single point with band energies (16 atoms, 24 k-points, bands at 54 k-points): 22 s on 16 vCPUs (AMD EPYC).", "Our DFT code, r²SCAN single point with band energies, 2 runs (16 atoms, bands at 4 k-points): 22 s (24 k-points) and 43 s (54 k-points) on 4 vCPUs (AMD EPYC).", "Our DFT code, HSE06 single point (16 atoms, 36 k-points): 3.8 min on 16 vCPUs (AMD EPYC).", "Our DFT code, r²SCAN DFPT Γ-point phonons, permittivity and Born charges with their ground state (16 atoms, 54 k-points, 250-point k-mesh for the density and further k-points of its own for the field's response): 6.5 min on 16 vCPUs (AMD EPYC).", "pydefect, finite-size charge corrections, 27 runs: 2 to 3 s each on 4 vCPUs, summing to 59 s.", "Its runs, timed or not, include those on the perfect crystal, and the semilocal search for the defect's structures."]}}